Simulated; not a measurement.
{"formula": "NaPtPaS3", "space_group": "Cmcm", "property": "refractive index and optical absorption", "method": {"name": "r²SCAN by independent particles, moved to HSE06's gap, without excitons, local fields, phonons or spin–orbit coupling", "program": "dft", "known_error": "In our tests on 54 crystals with direct gaps over 1.2 eV, it missed the refractive index measured below the gap by 3% on average, while Abbe numbers were about a quarter too high, and absorption near the edge was often only half the measured."}, "notes": ["If p, d or f levels of Pt and Pa form a band edge, spin–orbit coupling mixes them, which can brighten a weak or forbidden transition, though not one that parity forbids, and can shrink the spread between polarisations. r²SCAN misplaces the f levels of Pa, so the transitions from or to them are unreliable.", "The onsets share the error of HSE06's gap. In our three tests on gaps that end in an empty f level, HSE06 without spin–orbit coupling lay 0 to 1.1 eV above the measured optical gap.", "Coordinates of k are in the reciprocal axes of the conventional cell.", "The remaining notes are on the crystal's structure and ground state.", "Few compounds of Pa have been made, so a missing competing phase is likelier than usual.", "The ground state's two gaps alone don't show whether spin–orbit coupling has inverted the bands.", "With spin–orbit coupling a gap in r²SCAN is usually too narrow, unless the bands are inverted, so it needn't be nearer the real one than the gap without."], "caution": "Some of these results are doubtful; see the notes after them.", "structure": {"cell": {"a": 3.927, "b": 13.065, "c": 10.081}, "sites": [["Na", "4c", 0, 0.2443, 0.25], ["Pt", "4c", 0, 0.5293, 0.25], ["Pa", "4a", 0, 0, 0], ["S", "4c", 0, 0.918, 0.25], ["S", "8f", 0, 0.3634, 0.5573]], "relaxed_in": "r²SCAN", "starting_structure": "a calculated one from the Alexandria database"}, "values": {"refractive_index_at_long_wavelengths": 2.94, "electronic_permittivity": 8.65, "refractive_index_at_589_nm": 3.64, "refractive_index_at_589_nm_by_polarisation": {"along a": 3.38, "along b": 2.98, "along c": 4.42}, "birefringence_at_long_wavelengths": 0.655, "birefringence_at_589_nm": 1.443, "abbe_number": null, "onset_of_direct_absorption_at_1_per_μm_eV": 1.67, "onset_above_band_gap_eV": 0.24, "onset_of_direct_absorption_at_10_per_μm_eV": 2.16, "direct_absorption_at_589_nm_per_μm": 7.3, "efficiency_of_an_ideal_solar_cell_0.5_μm_thick_by_direct_absorption_percent": 24.7}, "ground_state": {"method": "r²SCAN", "program": "dft", "energy_above_hull_meV_per_atom": 71, "magnetic_order": "none"}, "notes_on_the_results": {"notes": ["Every transition is moved up by 0.70 eV, which makes the least direct gap 1.46 eV, as in HSE06. The band gap in HSE06 is 1.42 eV, and without phonons nothing is absorbed between the two.", "The transition across r²SCAN's least direct gap, at the zone-boundary point k = (0, 1, 0), is forbidden or nearly so: its Kane energy 2|p|²/m is under 0.01 eV. The first transition at that point whose mean Kane energy is 1 eV or more lies 2.72 eV higher.", "Some polarisation reaches 1 per μm at 1.65 eV, and at 1.81 eV all of them do, a spread of 0.16 eV. By axis, it is first reached at 1.65 eV along a, 1.81 eV along b and 1.74 eV along c.", "Up to 8 eV, the mean ε₂, smoothed by 0.1 eV, has peaks of 9.5 at 2.5 eV, 7.5 at 4.1 eV and 6.6 at 6.6 eV.", "Light of 589 nm lies above the direct gap, so the index there is the real part of a complex one, which we haven't tested and which can change fast with the wavelength. The mean index doesn't rise from 656 nm to 486, where it is 3.52 and 2.99, so it has no Abbe number.", "Sunlight (AM1.5G) offers 31.9 mA/cm² above the band gap of 1.42 eV, of which a film 500 nm thick on a mirror, with no reflection at its front, absorbs 24.0. With only the radiative loss of a perfect absorber with that gap, a film's efficiency would be 24.7%.", "Spin–orbit coupling, which is left out, narrows the least direct gap by 0.10 eV, and may move the onsets by as much.", "The remaining notes are on the crystal's structure and ground state.", "At its size, the gap in r²SCAN is typically 20 to 40% too narrow, by our tests, and can be under half the real one."]}, "run_times": {"this_property": ["HSE06 single point with band energies (12 atoms, 81 k-points, bands at 5 k-points): 92 s on 16 vCPUs (AMD EPYC).", "r²SCAN single point with independent-particle optics (12 atoms, 144 k-points, 142 bands, k·p interpolation between the k-points): 3.0 min on 4 vCPUs (Intel Xeon).", "r²SCAN single point with independent-particle optics (12 atoms, 144 k-points, 1 k-point for the optics, 52 empty bands): 49 s on 4 vCPUs (Intel Xeon).", "Together these used 40 vCPU-minutes."]}}